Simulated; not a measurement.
{"subject": "Segregation of Mo in place of Cu to the Σ5 (310)[001] symmetric tilt boundary of CuAl2 (θ phase)", "series": ["Guests in place of Cu at the Σ5 (310)[001] symmetric tilt boundary of CuAl2 (θ phase), in which the guest changes", "Mo in place of Cu at the grain boundaries of CuAl2 (θ phase), in which the boundary changes"], "method": "Plane-wave PAW r²SCAN, at a cutoff of 450 eV, with no spin–orbit coupling, zero-point energy or entropy. The periodic cell has 168 sites and one guest for every 0.91 nm² of the boundary, 9.6 Å from its images. Its size is fixed, and its second boundary, whose atoms are held, is 13.4 Å away. The learned potential PET-MAD proposed forms at the boundary from 24 starts. r²SCAN relaxed 5 of those forms, mostly the likeliest to be lowest. The perfect crystal, in a cell of 96 sites, was searched likewise. Throughout, the perfect crystal included, the guest replaces one Cu atom. It may prefer another sort of site, which isn't compared here. A guest beside a vacancy wasn't tried, and a large one may lie lower there. Relaxations ran to 0.015 eV/Å, looser than the program's default, on 4 k-points with a Gaussian smearing of 0.25 eV. Each energy is a single point on 23 k-points, at a smearing of 0.15 eV, with a search for lower electronic states, extrapolated to no smearing. In those the program solves a few k-points and interpolates to the rest, which isn't its default, and the search's trials take a coarser mesh. The other cells' meshes are about as dense. The other methods are such single points on r²SCAN's lowest structures, scaled to their own volume of CuAl2: PBEsol (360 eV, lengths × 1.0011) and RPBE (360 eV, lengths × 1.0199). Neighbours are an element's atoms up to 1.25 times as far as its nearest. A Bader charge is left out where the program warned that the basins are ill-defined. A segregation energy is a form's energy less that of the guest's lowest form in the perfect crystal, so a negative one means that the boundary binds it. Whether the guest would dissolve or precipitate isn't tested.", "known_errors": "In our tests on 6 cases in conducting compounds, twice the area moved the lowest segregation energy by 0.03 eV on average (3% of the mean size, and at most 0.05 eV), and the change in the work of separation by 0.02 eV on average (2% of the mean size, and at most 0.03 eV). Harder searches on other potentials found a form over 0.05 eV lower, in the bulk or at the boundary, in 1 of 20 random cases, and on the faces in 1 of 20. The wider cells were of NiAl, RuAl and TiN, the searches were in those, ZrN and TaN, and neither had a silicide or an antisite.", "lab_check": "Too few measurements could be compared to pass or fail our segregation energies in conducting compounds. Against the only one, a loosely measured free energy in NiAl, r²SCAN bound the guest too strongly, by 438% of the measured size.", "clean_boundary": {"method": "r²SCAN", "crystal": "θ phase", "sigma": 5, "disorientation_deg": 36.87, "energy_J_m2": 0.273, "excess_volume_A": 0.07, "work_of_separation_J_m2": 2.49, "roomiest_hole_radius_A": 1.96, "roomiest_hole_radius_in_the_bulk_A": 1.85, "repeat_in_coincidence_cells": 1, "found_by": "A search of 829 trials on interatomic potentials, ranked by the learned PET-MAD, varied the grains' slide, the boundary's number of atoms and its repeat, at the crystal's composition. r²SCAN relaxed the lowest candidates, and this is the lowest of those that ended soundly, or the simplest that ties with it."}, "doubts": ["Some of these results are doubtful; see the notes after them."], "in_the_perfect_crystal": [{"form": "in place of Cu", "r²SCAN": {"site_without_the_guest": {"neighbours": "2 Cu at a mean 2.40 Å and 8 Al at a mean 2.56 Å", "Voronoi_volume_A3": 12.1}, "guest_to_neighbours_A": {"Cu": [2.47, 2.47], "Al": [2.6, 2.6, 2.6, 2.6, 2.6, 2.6, 2.61, 2.61]}, "guest_Voronoi_volume_A3": 12.9, "largest_move_of_the_host_A": 0.07, "guest_Bader_charge_e": -2.97}}], "at_the_boundary": [{"form": "in place of Cu, 1.3 Å from the plane", "such_places_per_nm2": 8.78, "note": "The guest has moved to a site of the host's other element, or that element has taken its own, so this is more than one defect.", "r²SCAN": {"site_without_the_guest": {"neighbours": "2 Cu at a mean 2.40 Å and 8 Al at a mean 2.57 Å", "Voronoi_volume_A3": 12.3}, "guest_off_that_site_A": 2.95, "guest_to_neighbours_A": {"Al": [2.46, 2.49, 2.65, 2.66, 2.67, 2.77, 2.79, 2.83, 2.93], "Cu": [2.87, 3.06, 3.11]}, "guest_Voronoi_volume_A3": 14.6, "largest_move_of_the_host_A": 1.94, "segregation_energy_eV": -0.46}}, {"form": "in place of Cu, 2.0 Å from the plane", "such_places_per_nm2": 8.78, "r²SCAN": {"site_without_the_guest": {"neighbours": "2 Cu at a mean 2.40 Å and 8 Al at a mean 2.57 Å", "Voronoi_volume_A3": 12.3}, "guest_off_that_site_A": 0.57, "guest_to_neighbours_A": {"Al": [2.58, 2.61, 2.63, 2.65, 2.66, 2.68, 2.82, 2.91, 2.94], "Cu": [2.6, 2.86]}, "guest_Voronoi_volume_A3": 14.9, "largest_move_of_the_host_A": 2.46, "segregation_energy_eV": -0.14}}, {"form": "in place of Cu, on the plane", "such_places_per_nm2": 4.39, "r²SCAN": {"site_without_the_guest": {"neighbours": "2 Cu at a mean 2.40 Å and 8 Al at a mean 2.57 Å", "Voronoi_volume_A3": 12.3}, "guest_to_neighbours_A": {"Cu": [2.47, 2.5], "Al": [2.63, 2.63, 2.64, 2.65, 2.65, 2.68, 2.69, 2.69, 2.91]}, "guest_Voronoi_volume_A3": 13.5, "largest_move_of_the_host_A": 1.25, "segregation_energy_eV": -0.12}}], "lowest_form": {"segregation_energy_eV": {"r²SCAN": -0.14, "PBEsol": 0.03, "RPBE": -0.05}, "agreement": "In r²SCAN the boundary binds the guest. In PBEsol and RPBE the value is within 0.05 eV of zero. They span 0.17 eV, or 121% of the largest."}, "cohesion": {"method": "The cell is parted at a cut whose work is within 3% of the least that was found for the clean boundary, by 13 Å of vacuum, with a dipole correction, and relaxed. The change in the work of separation is the guest's energy on the faces less that in its lowest form at the boundary (Rice and Wang's measure), so a positive one strengthens it and a negative one embrittles it. This is ideal brittle parting, with no plasticity, and it matters only as far as the guest gathers there. r²SCAN relaxed 3 of the potential's forms on the faces.", "lab_check": "Too few measurements could be compared to pass or fail our changes to cohesion in conducting compounds. r²SCAN had the right sign for 0 of 2 guests that mechanical tests find to strengthen NiAl's boundaries, or for 2 of 2 with the guest left where the cut finds it. No other compound was checked.", "doubts": ["Some of these results are doubtful; see the notes after them."], "with_the_guest_in_its_lowest_form_on_or_just_under_either_face": {"form": "in place of Cu, 1.6 Å beneath the outermost plane of a face that ends in Al and Cu", "r²SCAN": {"site_without_the_guest": {"neighbours": "2 Cu at a mean 2.40 Å and 8 Al at a mean 2.55 Å", "Voronoi_volume_A3": 12.1}, "guest_off_that_site_A": 0.75, "guest_to_neighbours_A": {"Al": [2.53, 2.6, 2.63, 2.64, 2.68, 2.77, 3.01, 3.04, 3.16], "Cu": [2.57, 2.67]}, "guest_Voronoi_volume_A3": 15.7, "largest_move_of_the_host_A": 2.3, "change_in_work_function_eV": -0.13, "segregation_energy_eV": -0.35}, "change_in_work_of_separation_eV_per_guest": {"r²SCAN": -0.21, "PBEsol": -0.17, "RPBE": -0.06}, "at_this_coverage": {"r²SCAN": {"J_m2": -0.04, "percent_of_the_clean_work": -1.5}}, "agreement": "The methods agree on the sign. In r²SCAN, PBEsol and RPBE it lowers the work of separation of the boundary. They span 0.15 eV, or 71% of the largest."}, "with_the_guest_left_where_that_cut_finds_it": "That cut misses the guest, which stays 1.9 Å under a face.", "notes_on_the_results": {"doubts": ["A form that counts on the faces moves three or more of the host's atoms by over 0.6 Å in this narrow cell, so its energy may depend on the coverage. "]}}, "structure": {"about": "The lowest form at the boundary, relaxed in r²SCAN, in Å, from the guest outwards. The boundary is normal to z.", "cell": [[9.599, 0.0, 0.0], [-2.4, 9.489, 0.0], [0.0, 0.0, 26.702]], "atoms": "Mo 0.00 0.00 0.00; Al -1.85 -0.46 1.75; Cu 1.20 -2.30 0.09; Al 0.78 1.64 -1.88; Al 0.52 1.54 2.06; Al -1.58 2.13 0.13; Al 0.79 -1.41 -2.12; Al -1.51 -2.15 -0.52; Al -1.50 0.29 -2.37; Cu -2.85 0.04 -0.29; Al 0.41 -1.71 2.32; Al 2.56 -0.41 1.37; Al 2.72 2.03 0.09; Cu -0.68 0.05 3.83; Al 3.18 0.33 -2.45; Al 3.42 -2.11 -0.69; Cu 1.73 0.03 3.73; Al 0.76 4.02 -0.57; Cu -0.65 3.71 1.85; Cu 4.36 0.09 -0.23; Al -1.82 -3.59 1.73; Cu -0.43 -3.83 -2.11; Al -1.63 3.46 -2.37; Al 0.74 -0.22 -4.44; Cu 1.75 3.79 1.72; Cu -0.44 1.99 -4.04; Al -1.62 -2.12 -3.66; Al -1.93 2.21 3.46; Al -3.92 -1.48 -1.94; Al 0.59 -4.59 0.06; Cu 1.97 -3.72 -2.03; Al -4.03 1.65 -1.81; Al -4.25 1.38 1.72; Al 2.82 -3.52 1.62; Cu -3.13 0.00 3.70; Cu 1.98 1.96 -4.05; Al -1.86 -2.18 4.03; Al -4.40 -1.52 1.71; Al 2.95 2.23 3.36; Cu -3.08 3.61 1.74; Cu -2.82 -3.75 -2.06; Al 3.17 3.42 -2.32; Cu -2.82 1.93 -4.00; Al 3.18 -2.12 -3.65; Al 2.93 -2.19 3.92; Al 0.53 -4.18 3.34; Cu 4.11 0.00 3.54; Al 0.57 1.68 5.25; Al 0.56 -1.56 5.35; Al 0.77 -3.49 -4.32; Al 0.78 4.19 -3.73; Al 0.59 4.07 3.99; Al -4.26 3.99 -0.54; Al -1.68 0.39 -5.65; Al -4.06 -0.28 -4.28; Cu 4.40 -3.82 -2.12; Cu -0.47 -1.88 -5.93; Al -1.89 0.28 5.99; Cu 1.94 -1.87 -5.91; Al 3.17 0.39 -5.66; Al 2.97 0.28 5.91; Al 0.74 2.24 -6.28; Al 5.43 -3.94 0.24; Cu -0.64 -3.80 5.56; Cu -2.87 -1.86 -5.88; Cu -5.48 3.70 1.68; Al -1.66 3.59 -5.58; Cu -5.23 1.96 -4.03; Al -4.03 4.17 -3.76; Al -4.27 1.62 5.22; Cu 1.77 -3.78 5.55; Al -4.30 -1.51 5.31; Al -1.82 3.48 5.85; Al -4.29 4.03 3.98; Cu -3.05 -3.78 5.52; Al 3.15 3.59 -5.59; Al 2.96 3.47 5.79; Al 5.34 -3.98 3.21; Al 0.70 -0.21 -7.43; Cu 4.33 -1.88 -5.89; Al -1.68 -4.11 -6.18; Al -1.82 -2.17 7.11; Cu -0.61 1.94 7.47; Al 0.61 -0.29 7.73; Al -4.06 2.24 -6.26; Cu 4.17 -3.77 5.50; Al 5.58 -3.51 -4.34; Cu 1.79 1.95 7.46; Al 2.99 -2.14 7.11; Al 3.12 -4.11 -6.17; Cu -3.02 1.95 7.47; Al 0.72 -3.39 -7.57; Al 0.59 4.19 7.20; Al -1.71 1.60 -8.03; Al -1.71 -1.58 -8.12; Al -4.09 -0.21 -7.42; Al 0.59 -3.52 7.80; Cu 4.18 1.94 7.44; Al 3.09 1.61 -8.03; Cu -0.50 3.86 -7.84; Al -4.21 -0.30 7.71; Al 3.11 -1.58 -8.12; Cu 1.91 3.87 -7.85; Cu -2.89 3.87 -7.84; Al -1.80 0.37 9.08; Al -4.24 4.17 7.19; Cu -0.58 -1.86 9.34; Al 3.01 0.37 9.06; Al 0.69 2.25 -9.36; Cu -0.55 0.04 -9.65; Cu 1.82 -1.88 9.34; Cu 1.90 0.04 -9.65; Al -1.79 3.57 9.03; Al 5.52 -3.39 -7.56; Al 0.62 2.23 9.70; Cu -2.99 -1.88 9.34; Cu -2.90 0.04 -9.65; Al 5.38 -3.51 7.78; Al 3.01 3.58 9.02; Cu -5.30 3.86 -7.86; Al 0.68 -2.15 -9.99; Al -1.71 -3.97 -9.39; Cu 4.22 -1.86 9.34; Al -4.10 2.25 -9.36; Cu 4.25 0.04 -9.65; Al -1.76 -4.11 9.61; Al 3.08 -3.97 -9.39; Al -4.19 2.23 9.69; Al 0.65 -0.21 10.86; Al 3.03 -4.11 9.61; Al -4.12 -2.15 -9.99; Al -1.73 4.10 -10.12; Al 3.08 4.10 -10.12; Al 0.63 -3.40 10.99; Al -4.15 -0.21 10.85; Al 0.68 0.53 -11.64; Al -1.74 1.60 11.46; Al -1.75 -1.59 11.55; Al -1.73 -1.31 -11.64; Al -1.73 1.68 -11.64; Cu -0.56 3.87 11.29; Al 3.06 1.60 11.45; Al 3.05 -1.59 11.55; Cu 1.85 3.85 11.28; Al 3.08 -1.31 -11.64; Al 3.08 1.68 -11.64; Al 0.68 3.60 -11.64; Cu -0.53 -3.64 -11.64; Cu -2.95 3.85 11.28; Cu 1.88 -3.64 -11.64; Al -4.12 0.53 -11.64; Cu -2.92 -3.64 -11.64; Al 5.43 -3.40 10.99; Al -4.12 3.60 -11.64; Cu 4.27 -3.64 -11.64; Al 0.66 2.25 12.80; Cu -5.36 3.86 11.28; Cu -0.55 0.04 13.08; Cu 1.90 0.04 13.08; Cu -2.90 0.04 13.08; Al 0.68 -2.15 -13.28; Al -1.73 -3.97 12.82; Al -4.14 2.24 12.79; Cu 4.25 0.04 13.08; Al 3.07 -3.97 12.83; Al -1.73 4.10 -13.15; Al -4.12 -2.15 -13.28; Al 3.08 4.10 -13.15"}, "notes_on_the_results": {"doubts": ["A form at the boundary that relaxed about 0.3 eV lower isn't counted, since in it the guest or a host's atom moved to the other element's site.", "A form that counts at the boundary moves three or more of the host's atoms by over 0.6 Å in this narrow cell, so its energy may depend on the coverage. "]}, "run_times": ["relaxations with the learned potential PET-MAD, which propose the guest's sites, 3 runs (96 to 168 atoms): 65 to 204 s each on 16 vCPUs (AMD EPYC, Intel Xeon).", "r²SCAN relaxation, 14 runs (96 to 168 atoms): 84 to 3,215 s each on 8 vCPUs (AMD EPYC, AMD EPYC 9755, Intel Xeon).", "r²SCAN single point, with a search for lower electronic states, in the DFT code (96 atoms): 375 s on 8 vCPUs (AMD EPYC).", "r²SCAN single point, with a search for lower electronic states, in the DFT code (96 atoms): 24 s on one H200.", "PBEsol stresses of the perfect crystal, for its lattice, in the DFT code (6 atoms): 51 s on 16 vCPUs (AMD EPYC).", "PBEsol single point, with a search for lower electronic states, in the DFT code, 2 runs (96 atoms): 142 to 158 s each on 8 vCPUs (AMD EPYC).", "RPBE stresses of the perfect crystal, for its lattice, in the DFT code (6 atoms): 49 s on 16 vCPUs (AMD EPYC).", "RPBE single point, with a search for lower electronic states, in the DFT code, 2 runs (96 atoms): 138 to 188 s each on 8 vCPUs (AMD EPYC).", "r²SCAN single point, with a search for lower electronic states, in the DFT code, 2 runs (168 atoms): 719 to 861 s each on 16 vCPUs (AMD EPYC, Intel Xeon).", "r²SCAN single point, with a search for lower electronic states, in the DFT code, 4 runs (168 atoms): 302 to 739 s each on 32 vCPUs (AMD EPYC, Intel Xeon).", "PBEsol single point, with a search for lower electronic states, in the DFT code, 3 runs (168 atoms): 19 to 27 s each on one H100.", "PBEsol single point, with a search for lower electronic states, in the DFT code, 2 runs (168 atoms): 178 to 584 s each on 16 vCPUs (AMD EPYC, AMD EPYC 9R45).", "RPBE single point, with a search for lower electronic states, in the DFT code, 3 runs (168 atoms): 20 to 40 s each on one H100.", "RPBE single point, with a search for lower electronic states, in the DFT code, 2 runs (168 atoms): 336 to 449 s each on 16 vCPUs (AMD EPYC, Intel Xeon 6975P-C).", "r²SCAN relaxation, 3 runs (168 atoms): 525 to 1,221 s each on 16 vCPUs (Intel Xeon).", "r²SCAN single point, with a search for lower electronic states, in the DFT code (168 atoms): 42 s on one H100."]}